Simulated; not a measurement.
{"formula": "LaCo2Ge2", "space_group": "I4/mmm", "property": "relaxed structure and formation energy", "method": {"name": "r²SCAN", "program": "dft", "known_error": "On magnetic metals in our tests, it missed measured formation enthalpies by 0.08 eV per atom and volumes by 2% on average."}, "notes": ["A learned potential took the relaxation's first steps, and DFT finished it. No distortion of lower symmetry was looked for, except any that an order of spins or orbitals brings, so the crystal may be unstable against one.", "The hull is built from a list of measured and predicted phases of these elements, in the same method. Most of those were relaxed by a learned potential and then loosely by DFT, which in a few left the potential's cell as it was.", "In our tests the cohesive energies of 22 transition metals missed by 0.4 eV per atom on average, and a compound carries its elements' errors in proportion.", "The states at the Fermi level are averaged over about 0.1 eV.", "The formation energy is relative to double hcp La, ferromagnetic fcc Co (lower in r²SCAN than its usual form) and diamond Ge.", "r²SCAN puts the magnetic metals Cr, Fe and Co too low in energy beside many of their compounds, so one that has been made can seem unstable, most of all where that element is among its competing phases. In our tests, the formation energies of CoSb, Co₂P, Zr₂Co, HfCo₂, FeGe, FeSi and Cr₃Si lay about 0.1 to 0.2 eV per atom above measured ones, but those of Pt's alloys with Cr or Fe (CrPt₃, FePt, FePt₃ and Fe₃Pt) lay about as far below.", "r²SCAN can give a metal moments that are too large, or that the real one lacks, and can choose the wrong order."], "caution": "Some of these results are doubtful; see the notes after them.", "values": {"formation_energy_eV_per_atom": -0.536, "energy_above_hull_meV_per_atom": 0, "cohesive_energy_eV_per_atom": 4.77, "band_gap_eV": 0.0, "states_at_fermi_level_per_eV_per_atom": 0.64, "unenhanced_sommerfeld_coefficient_mJ_per_K2_per_mol_of_atoms": 1.51, "density_g_per_cm3": 7.7, "volume_Å3_per_atom": 17.34, "magnetic_order": "antiferromagnetic", "kind_of_order_is_decided_in_this_method": true, "net_moment_μB_per_formula_unit": 0.0, "dimensions_of_bonding": 3, "is_polar": false, "nearest_neighbours_Å": {"Co–Ge": 2.36, "La–Ge": 3.24}, "neighbours": {"La": "8 Ge at 3.24 Å and 8 Co at 3.27 Å [2 more Ge at 3.66 Å]", "Co": "4 Ge at 2.36 Å, 4 Co at 2.93 Å and 4 La at 3.27 Å", "Ge": "4 Co at 2.36 Å, 1 Ge at 2.79 Å and 4 La at 3.24 Å [1 more La at 3.66 Å]"}, "lowest_mixture_of_other_formulas": [{"formula": "LaCoGe2", "space_group": "Cmcm", "share_of_atoms": 0.8, "formation_energy_eV_per_atom": -0.655, "structure_is_from": "the Materials Project"}, {"formula": "Co", "share_of_atoms": 0.2}], "energy_above_that_mixture_meV_per_atom": -12}, "structure": {"cell": {"a": 4.141, "c": 10.112}, "sites": [["La", "2a", 0, 0, 0], ["Co", "4d", 0, 0.5, 0.25], ["Ge", "4e", 0, 0, 0.3621]], "relaxed_in": "r²SCAN", "before_relaxation": {"source": "a calculated one from the Materials Project", "space_group": "I4/mmm", "cell": {"a": 4.165, "c": 9.936}, "sites": [["La", "2a", 0, 0, 0], ["Co", "4d", 0, 0.5, 0.25], ["Ge", "4e", 0, 0, 0.3585]]}}, "measured": ["Measurements find no magnetic order, by magnetisation, on a single crystal (Kong et al., arXiv:1311.3321, 2013).", "The measured Debye temperature is about 370 K, from the low-temperature heat capacity, on a single crystal (Kong et al., arXiv:1311.3321, 2013)."], "notes_on_the_results": {"notes": ["Learned potentials relaxed some other structures of this formula and put them higher, and DFT didn't calculate them. The nearest is in space group P4/nmm, and is estimated to lie about 85 meV per atom higher.", "The relaxed crystal is itself among the listed phases, one from the Materials Project, and the Materials Project or the COD lists a sample in its space group.", "In its magnetic order, a distortion strains the crystal by up to 1.2%, which is averaged out in the structure that is given."]}, "run_times": {"relaxation_and_ground_state": ["r²SCAN single point, 10 runs: from 6 s (5 atoms, 512 k-points, light settings) to 81 s (5 atoms, 128 k-points, spin-polarised) on 4 vCPUs, summing to 5.0 min.", "r²SCAN single point, 8 runs (spin-polarised): from 12 s (10 atoms, 256 k-points, light settings) to 3.1 min (20 atoms, 288 k-points) on 16 vCPUs, summing to 8.7 min.", "r²SCAN relaxation (5 atoms, 512 k-points, spin-polarised, 7 steps): 1.8 min on 4 vCPUs (AMD EPYC).", "r²SCAN relaxation, 4 runs (spin-polarised): from 38 s (10 atoms, 256 k-points, 6 steps) to 2.3 min (20 atoms, 147 k-points, 6 steps) on 16 vCPUs (AMD EPYC), summing to 4.8 min.", "r²SCAN single point with band energies (10 atoms, 576 k-points, bands at 207 k-points, spin-polarised): 86 s on 16 vCPUs (AMD EPYC).", "Together these used 4.4 vCPU-hours."]}}